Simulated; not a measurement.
{"formula": "C17H17NO4Zn", "space_group": "C2", "property": "doping limits", "method": {"name": "r²SCAN+rVV10 supercells of the charged native defects, at one k-point, corrected for their size, and set against HSE06's band edges", "program": "VASP 6.6.1, with our DFT code for the band edges and the permittivity, and pydefect 0.10.1 for the correction", "known_error": "Where two crystals' limits differed by 0.75 eV or more, the one with the lower value had reached the higher measured carrier density in 26 of 26 p-type pairs, mostly against three oxides, and 36 of 47 n-type ones, and in wide gaps the limits can be too hopeful by 0.7 eV or more."}, "notes": ["A limit is the Fermi level at which the first of these native defects costs nothing, and says nothing of whether a dopant dissolves or is shallow.", "The remaining notes are on the crystal's structure and ground state.", "The gap in r²SCAN+rVV10 is typically 20 to 30% too narrow, by our tests."], "structure": {"cell": {"a": 32.761, "b": 6.404, "c": 7.316, "beta": 90.54}, "sites": [["N", "4c", 0.1713, -0.0063, 0.1531], ["H", "4c", -0.0089, 0.7253, 0.2815], ["H", "4c", 0.0201, 0.0431, 0.1388], ["H", "4c", 0.0181, 0.3895, 0.7997], ["H", "4c", 0.0361, 0.064, 0.634], ["H", "4c", 0.038, 0.46, 0.4181], ["H", "4c", 0.072, 0.5922, 0.9595], ["H", "4c", 0.0937, 0.0997, 0.1354], ["H", "4c", 0.1065, 0.9314, 0.6452], ["H", "4c", 0.1123, 0.515, 0.4131], ["H", "4c", 0.1435, 0.4611, 0.9633], ["H", "4c", 0.1456, 0.813, 0.9369], ["H", "4c", 0.1568, 0.1338, 0.1605], ["H", "4c", 0.1623, 0.9002, 0.422], ["H", "4c", 0.17, 0.6964, 0.2669], ["H", "4c", 0.1818, 0.0299, 0.695], ["H", "4c", 0.1941, 0.2114, 0.8677], ["H", "4c", 0.2026, 0.5557, 0.514], ["Zn", "4c", 0.2328, 0.0557, 0.2352], ["C", "4c", 0.0239, 0.7485, 0.279], ["C", "4c", 0.0401, 0.927, 0.1997], ["C", "4c", 0.0494, 0.3346, 0.7994], ["C", "4c", 0.0501, 0.6005, 0.3557], ["C", "4c", 0.0593, 0.1509, 0.7083], ["C", "4c", 0.0821, 0.9585, 0.198], ["C", "4c", 0.0796, 0.4479, 0.8897], ["C", "4c", 0.0921, 0.6313, 0.3529], ["C", "4c", 0.0992, 0.0775, 0.7128], ["C", "4c", 0.1085, 0.8112, 0.2742], ["C", "4c", 0.1196, 0.3744, 0.8926], ["C", "4c", 0.1297, 0.187, 0.8067], ["C", "4c", 0.1541, 0.8453, 0.2847], ["C", "4c", 0.1716, 0.0945, 0.8252], ["C", "4c", 0.1718, 0.9145, 0.9654], ["C", "4c", 0.2106, 0.7873, 0.9394], ["C", "4c", 0.2212, 0.4267, 0.4618], ["O", "4c", 0.207, 0.3258, 0.3283], ["O", "4c", 0.2103, 0.6599, 0.8086], ["O", "4c", 0.2409, 0.8207, 0.0415], ["O", "4c", 0.2451, 0.8898, 0.4597]], "relaxed_in": "r²SCAN+rVV10", "starting_structure": "a measured one from the Crystallography Open Database"}, "values": {"host_band_gap_eV": 5.15, "p_type_limit_above_valence_band_eV": null, "n_type_limit_below_conduction_band_eV": null, "growth_for_these_limits": "the only one that competing phases leave", "are_only_lower_bounds": true}, "ground_state": {"method": "r²SCAN+rVV10", "program": "our DFT code", "energy_above_hull_meV_per_atom": 150, "magnetic_order": "none"}, "notes_on_the_results": {"notes": ["The limits are from vacancies of N, H, Zn, C and O; the vacancies of whole C₁₆NH₁₆O₂ and HCO₂ groups; interstitial N, H, Zn, C and O; the antisites N on H, N on Zn, N on C, N on O, H on N, H on Zn, H on C, H on O, Zn on N, Zn on H, Zn on C, Zn on O, C on N, C on H, C on Zn, C on O, O on N, O on H, O on Zn and O on C. Of the sites of H, C and O, only three each were calculated. Net charges are in brackets, with any spin. The elements' usual charges are no guide here, so each is taken with its electrons paired at growing charges of both signs, up to one that is too great for it, and beyond 4 only as far as its ions' full charges lead. Unpaired electrons are tried where one of those states has a level for them. A listed state needn't be the defect's stable one anywhere in the gap, and at a high charge may include carriers that the host traps beside it. A defect that rebuilds its bonds in a way that wasn't calculated may cost less, which would make a limit too hopeful. No group was calculated as an interstitial. The supercell has 160 atoms, and its images lie 9.7 Å apart. There, at one mean-value k-point, away from Γ, VASP relaxed 558 defect structures with PBEsol, and then, with r²SCAN+rVV10, each defect's best at each charge that it held. A relaxation stops, often at its first step in the second functional, once it is predicted to gain under 4 meV more in the first or 8 meV in the second, and that gain is counted. One that runs out of steps may have up to 50 meV left. The size correction (after Kumagai and Oba) uses a static permittivity of 3.2 to 3.5 by axis.", "Aligned by the mean electrostatic potential, HSE06's valence-band top lies 0.84 eV below r²SCAN+rVV10's, and its conduction-band bottom 0.41 eV above r²SCAN+rVV10's, whose gap is 3.90 eV with the supercell's settings. HSE06 can make a gap this wide too narrow, and both limits too hopeful. In our tests the limits were up to 0.7 eV too hopeful in main-group oxides and nitrides, and the gaps fell shortest in salts, while those of titanates and a tantalate were about right. The chemical potentials are bounded by the crystal's competing phases, calculated in our DFT code with r²SCAN+rVV10 at 0 K, and by H₂, N₂ and O₂ at 1000 K and 1 bar, with free energies from CODATA and the NIST-JANAF tables. Any lower form of its own formula is ignored. These energies put the crystal 150 meV per atom above its competing phases of other formulas, so it is taken as level with them, which narrows the chemical potentials' range or fixes them. No growth is in equilibrium with so unstable a crystal. Its own atoms' chemical potentials are on average 0.15 eV higher than those that are used, and one element's may be many times that, which could shift a limit either way.", "p-type limit: not settled, since a calculation gave no energy for the Zn vacancy (2+), the Zn vacancy (4+), the C₁₆NH₁₆O₂ vacancy (3+) and N on Zn (3+), which might pin first. The structures that did settle put it at 4.92 eV or more, counted from the valence-band top into the gap. With the Fermi level at that value, the C₁₆NH₁₆O₂ vacancy (+) costs nothing. This is with chemical potentials, counted from the elements at 0 K, of −0.56 eV for N, −0.32 eV for H, −0.77 eV for Zn, 0.00 eV for C and −2.56 eV for O, in equilibrium with elemental C, solid CH₄ from the Materials Project, solid H₂O from the Materials Project, solid ZnO from the Materials Project and solid NH₃·H₂O. By these energies the crystal can't form from H₂, N₂ and O₂ at 1000 K and 1 bar (−0.71 eV for H, −1.03 eV for N and −1.10 eV for O).", "In that growth, with the Fermi level at the valence-band top, the formation energies, in the order in which the donors would pin it, are −4.92 eV for the C₁₆NH₁₆O₂ vacancy (+), −2.04 eV for the HCO₂ vacancy (+), −1.31 eV for interstitial H (+), −1.27 eV for N on C (+), −0.97 eV for H on O (+), −0.85 eV for N on O (+), −0.07 eV for O on N (+), −0.05 eV for Zn on H (+), 0.02 eV for Zn on O (2+), 0.07 eV for H on C (+), 0.38 eV for interstitial C (2+), 0.25 eV for the N vacancy (+), 0.64 eV for the O vacancy (2+), 0.49 eV for the O vacancy (+, spin 1/2), 0.71 eV for C on N (+), 1.27 eV for interstitial N (+), 1.40 eV for Zn on O (+, spin 1/2), 1.71 eV for O on H (+), 2.15 eV for interstitial C (+, spin 1/2), 2.27 eV for the H vacancy (+) and 2.77 eV for C on H (+). Where a defect costs more at a greater charge, by these energies it never takes that charge with the Fermi level in the gap. For a lower form of the H vacancy (+), a lower form of interstitial H (+), interstitial Zn (2+), N on H (2+), N on Zn (+), H on N (2+), H on Zn (+), a lower form of H on C (+), Zn on N (+), Zn on N (3+), Zn on C (2+), a lower form of Zn on O (2+), a lower form of C on H (+), C on Zn (2+) and O on C (2+) there is only a rough estimate from PBEsol, by which each would pin the Fermi level later. Around the C₁₆NH₁₆O₂ vacancy (+), its nearest H (at first 2.87 Å away) moves about 0.1 Å inwards, counted from where the group's middle was.", "n-type limit: not settled, since the whole cell rearranged around the C₁₆NH₁₆O₂ vacancy (−), which might pin first. The structures that did settle put it at 1.01 eV or more, counted from the conduction-band bottom into the gap. With the Fermi level at that value, H on C (−) costs nothing. This is in the same growth.", "In that growth, with the Fermi level at the conduction-band bottom, the formation energies, in the order in which the acceptors would pin it, are −1.01 eV for H on C (−), −0.69 eV for C on N (−), −0.54 eV for the N vacancy (−), −0.46 eV for O on H (−), −0.42 eV for the H vacancy (−), −0.54 eV for the Zn vacancy (2−), −0.24 eV for H on Zn (−), −0.13 eV for N on O (−), −0.05 eV for interstitial H (−), 1.40 eV for the C vacancy (2−), 0.74 eV for H on O (−), 1.53 eV for Zn on C (2−), 1.57 eV for O on C (2−), 0.82 eV for O on C (−, spin 1/2), 0.85 eV for the C vacancy (−, spin 1/2), 2.06 eV for interstitial C (2−), 2.21 eV for N on H (2−), 1.29 eV for interstitial N (−), 1.39 eV for N on C (−), 1.41 eV for N on H (−, spin 1/2), 1.47 eV for the Zn vacancy (−, spin 1/2), 2.97 eV for the O vacancy (2−), 1.53 eV for interstitial C (−, spin 1/2), 3.26 eV for C on O (2−), 1.71 eV for the O vacancy (−, spin 1/2), 1.81 eV for Zn on H (−), 3.76 eV for Zn on O (2−), 4.18 eV for interstitial Zn (2−), 2.55 eV for Zn on N (−), 2.59 eV for O on N (−), 2.70 eV for Zn on C (−, spin 1/2), 2.73 eV for C on O (−, spin 1/2), 3.45 eV for C on H (−, spin 1) and 3.48 eV for Zn on O (−, spin 1/2). Where a defect costs more at a greater charge, by these energies it never takes that charge with the Fermi level in the gap. For a lower form of the C vacancy (2−), the HCO₂ vacancy (−), interstitial O (2−), N on Zn (−), a lower form of N on C (−), H on N (2−), a lower form of Zn on N (−), a lower form of C on H (−, spin 1), C on H (3−), C on H (2−), C on Zn (2−), a lower form of C on O (2−), a lower form of O on N (−), O on N (3−) and O on Zn (2−) there is only a rough estimate from PBEsol, by which each would pin the Fermi level later. H on C (−) has 1 O at 0.97 Å, where C had 1 H at 1.10 Å and 2 O at 1.26 Å (of which 1 H is now 2.03 Å away and 1 O is now 2.88 Å away), and lies 2.1 Å off the site, and one H atom has moved 1.8 Å off its site.", "The N vacancy (3+), the N vacancy (2+), the H vacancy (3+), the H vacancy (2+), the C vacancy (2+), the C vacancy (+), the O vacancy (4+), the O vacancy (3+), the C₁₆NH₁₆O₂ vacancy (5+), the HCO₂ vacancy (3+), the HCO₂ vacancy (2+), interstitial N (3+), interstitial N (2+), interstitial H (3+), interstitial H (2+), interstitial Zn (4+), interstitial Zn (3+), interstitial C (4+), interstitial C (3+), interstitial O (2+), interstitial O (+), N on H (4+), N on C (3+), N on C (2+), N on O (3+), N on O (2+), H on N (4+), H on N (3+), H on Zn (3+), H on C (3+), H on C (2+), H on O (3+), H on O (2+), Zn on N (5+), Zn on H (3+), Zn on H (2+), Zn on C (4+), Zn on O (4+), Zn on O (3+), C on N (3+), C on N (2+), C on H (3+), C on Zn (4+), C on O (2+), C on O (+), O on N (3+), O on N (2+), O on H (3+), O on H (2+), O on Zn (2+), O on C (4+) and O on C (3+) are left out, since each doesn't hold that charge here, and takes electrons from the valence band or from distant atoms. The N vacancy (3−), the H vacancy (3−), the H vacancy (2−), the Zn vacancy (4−), the Zn vacancy (3−), the C vacancy (4−), the C vacancy (3−), the O vacancy (4−), the O vacancy (3−), the C₁₆NH₁₆O₂ vacancy (3−), the HCO₂ vacancy (3−), interstitial N (3−), interstitial N (2−), interstitial H (3−), interstitial H (2−), interstitial Zn (4−), interstitial Zn (3−), interstitial C (4−), interstitial C (3−), interstitial O (4−), interstitial O (3−), N on H (4−), N on H (3−), N on Zn (3−), N on C (3−), N on C (2−), N on O (3−), N on O (2−), H on N (4−), H on Zn (3−), H on Zn (2−), H on C (3−), H on C (2−), H on O (3−), H on O (2−), Zn on N (3−), Zn on N (2−), Zn on H (3−), Zn on H (2−), Zn on C (4−), Zn on C (3−), Zn on O (4−), Zn on O (3−), C on N (3−), C on N (2−), C on H (5−), C on H (4−), C on Zn (4−), C on O (4−), C on O (3−), O on H (3−), O on H (2−), O on Zn (4−), O on Zn (3−), O on C (4−) and O on C (3−) are left out, since each doesn't hold that charge here, and gives electrons to the conduction band or to distant atoms. C on H (2+), O on Zn (+) and interstitial Zn (−) are left out, since each gave no energy, so a limit may in truth lie deeper in the gap. Whether a defect holds a charge was tested only in PBEsol or r²SCAN, so a state that is left out might be held with the Fermi level between r²SCAN's band edge and HSE06's. One of the runs for each of the H vacancy (3+), the C vacancy (2+), the O vacancy (2+), the O vacancy (4+), interstitial N (+), interstitial N (3+), interstitial H (3+), interstitial C (2+), interstitial C (4+), N on H (2+), N on H (4+), H on Zn (3+), H on C (3+), H on O (3+), Zn on N (3+), Zn on N (5+), Zn on C (2+), Zn on C (4+), Zn on O (4+), C on H (3+), C on Zn (2+), C on O (2+), O on C (2+), O on C (4+), the C vacancy (2−), interstitial N (3−), interstitial C (2−), interstitial O (2−), interstitial O (4−), N on H (2−), N on H (4−), N on Zn (3−), H on O (−), Zn on O (2−), C on H (−, spin 1), C on H (3−), C on Zn (2−), O on Zn (2−), O on Zn (4−), O on C (2−) and O on C (4−) gave no usable energy, so a cheaper form may have been missed. A hole or an electron in a wide orbital that is made of a band's own states is taken to move with that band's edge from r²SCAN to HSE06. The formation energies above include that change, which is 0.82 eV for the C vacancy (2−) and 0.82 eV for the O vacancy (2−).", "The remaining notes are on the crystal's structure and ground state.", "Its volume ends 6% smaller than in the measured structure from which it began. The calculation leaves out thermal and zero-point expansion."]}, "run_times": {"this_property": ["Our DFT code, r²SCAN single point, 2 runs (80 atoms): 13 s (20 k-points) and 25 s (60 k-points) on 16 vCPUs (AMD EPYC).", "Our DFT code, r²SCAN single point with band energies, 3 runs (80 atoms): from 18 s (20 k-points, bands at 10 k-points) to 29 s (20 k-points, bands at 37 k-points) on 16 vCPUs, summing to 71 s.", "Our DFT code, HSE06 single point with band energies (80 atoms, 9 k-points, bands at 2 k-points): 5.7 min on 16 vCPUs (Intel Xeon).", "Our DFT code, r²SCAN DFPT Γ-point phonons, permittivity and Born charges with their ground state (80 atoms, 20 k-points, further k-points of its own for the field's response): 20 min on 16 vCPUs (Intel Xeon).", "pydefect, finite-size charge corrections, 536 runs: 2 to 5 s each on 4 vCPUs, summing to 22 min.", "Our DFT code, r²SCAN DFPT permittivity and Born charges with their ground state (80 atoms, 20 k-points, further k-points of its own for the field's response): 73 s on 16 vCPUs (Intel Xeon).", "Our DFT code, RPA@r²SCAN dielectric matrix at one q-point with its ground state (80 atoms, 4 k-points, 3,201 empty bands, 100 eV screening cutoff): 17 min on 16 vCPUs (Intel Xeon).", "Our DFT code, DD-RSH-CAM single point (80 atoms, 9 k-points): 4.9 min on 16 vCPUs (Intel Xeon).", "Our DFT code, DD-RSH-CAM's screened stand-in single point with band energies (80 atoms, 9 k-points, bands at 2 k-points): 7.3 min on 16 vCPUs (Intel Xeon).", "Its runs, timed or not, include those on the perfect crystal, and any on an element, but not those behind its hull of competing phases."]}}